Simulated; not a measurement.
{"material": "amorphous Ba₀.₆Hf₀.₄O₁.₄ on GaN", "family": "amorphous insulators on GaN and silicon carbide", "design": {"channel": "GaN", "host": "Ba", "guest": "Hf", "share": 0.4, "nitrogen": 0}, "what": "one cell of amorphous Ba₀.₆Hf₀.₄O₁.₄", "formula": "Ba24Hf16O56", "method": "Quenched from the melt with the learned potential PET-MAD, which also gave the vibrations, and relaxed with its cell in r²SCAN (our DFT code). The gap with vibrations is from one snapshot, so its difference from the gap at rest is noisy. A gap is at Γ. It passes over one filled level for every 20 anions, and up to as many empty ones that are spread over fewer than ten atoms. The optical permittivity is from r²SCAN in VASP.", "check_against_measurements": {"summary": "Barriers for holes were compared with 18 photoemission values from three groups, mostly of simple oxides on GaN. A change of insulator within one group's values was 0.63 eV off, against 1.03 eV for predicting no change, but among the metal oxides alone it was hardly better than predicting no change. Barriers for electrons failed the same check (1.6 eV off, no better than no change), and oxynitrides, the interface's own dipole and the other properties are unchecked.", "properties": {"barrier for holes": {"bar": "missed, with an error in a change of 0.63 eV, where 0.5 was allowed and predicting no change gives 1.03", "least_change_taken_as_resolved": "0.65 eV"}}, "failed": {"barrier for electrons": "an error in a change of 1.63 eV, against a bar of 0.50 and 1.60 for predicting no change"}}, "known_limit": "Against 12 measured cases on GaN and SiC, ten of this method's conduction edges were within about 0.8 eV, as often high as low. MgO's was about 3 eV too low, and that of an oxide of Al and Ti 1.5 eV too high. So a change in the barrier for electrons between insulators was no better than predicting none.", "caveats": ["By our own rule, a cell is partly crystallised if its cations' strongest Bragg peak is over half a perfect crystal's. Glassy ones have 0.15 to 0.4 of it, and some lie between.", "The hybrid's gaps of these glasses can miss those of real films by about 2 eV either way. Silica's is 9.9 eV against a measured 8.9 (Afanas'ev and Stesmans, 2000), and MgO's barriers on GaN are 2.3 eV for holes and 0.1 for electrons, against a measured 1.2 and 2.8 (Supardan and colleagues, 2019)."], "quench_ps": 13.8, "partly_crystallised": false, "density_g_cm3": 6.245, "optical_permittivity_zz": 3.45, "gap_ev": {"r2scan": 3.32, "hse06": 4.22, "dielectric_dependent_pbe0": 5.291, "dielectric_dependent_pbe0_with_vibrations": 5.168}, "cations": {"Ba": {"anions_around": 5.542, "median_bond_angstrom": 2.674}, "Hf": {"anions_around": 5.5, "median_bond_angstrom": 2.075}}, "largest_force_left_ev_angstrom": 0.044, "structure_from_learned_potential": {"lattice_angstrom": [[12.358, 0.0, 0.0], [0.0, 12.358, 0.0], [0.0, 0.0, 12.358]], "sites_fractional": [["Hf", 0.9464, 0.9339, 0.0219], ["Ba", 0.2632, 0.6722, 0.8821], ["O", 0.8977, 0.806, 0.6826], ["Ba", 0.562, 0.3605, 0.4959], ["O", 0.0166, 0.3216, 0.8398], ["O", 0.4119, 0.512, 0.8281], ["O", 0.2802, 0.3071, 0.8489], ["Ba", 0.0055, 0.115, 0.2581], ["O", 0.8242, 0.0317, 0.0727], ["Hf", 0.324, 0.2417, 0.2458], ["O", 0.6035, 0.0104, 0.9126], ["O", 0.7107, 0.2341, 0.577], ["Ba", 0.6649, 0.4085, 0.8715], ["Hf", 0.8412, 0.9609, 0.7243], ["O", 0.0463, 0.4726, 0.6785], ["O", 0.9824, 0.6025, 0.2012], ["O", 0.1389, 0.4949, 0.8812], ["O", 0.2304, 0.305, 0.1294], ["O", 0.6209, 0.6366, 0.7718], ["Hf", 0.7109, 0.8962, 0.5094], ["Ba", 0.8525, 0.648, 0.0517], ["O", 0.1389, 0.771, 0.7178], ["Ba", 0.9097, 0.2698, 0.6705], ["O", 0.4297, 0.2368, 0.627], ["Ba", 0.7919, 0.6298, 0.6632], ["O", 0.9528, 0.6557, 0.8486], ["Hf", 0.2448, 0.9947, 0.3493], ["O", 0.8274, 0.0239, 0.5661], ["O", 0.0888, 0.9509, 0.338], ["Hf", 0.595, 0.6066, 0.1602], ["Ba", 0.2602, 0.2362, 0.5112], ["Hf", 0.0095, 0.8008, 0.8008], ["Hf", 0.9683, 0.4851, 0.8439], ["Ba", 0.6589, 0.2954, 0.1744], ["O", 0.3136, 0.8441, 0.3549], ["O", 0.9129, 0.4719, 0.9932], ["O", 0.4945, 0.606, 0.2866], ["Ba", 0.1735, 0.6054, 0.5997], ["O", 0.7118, 0.637, 0.2605], ["O", 0.5976, 0.7343, 0.0709], ["O", 0.476, 0.6099, 0.528], ["Ba", 0.0216, 0.866, 0.5146], ["Ba", 0.1252, 0.2158, 0.9739], ["Ba", 0.2996, 0.5568, 0.3276], ["O", 0.7954, 0.1053, 0.7959], ["O", 0.5077, 0.268, 0.8474], ["O", 0.5575, 0.9708, 0.2239], ["Ba", 0.193, 0.0407, 0.7167], ["O", 0.9265, 0.831, 0.1358], ["O", 0.605, 0.4739, 0.0769], ["O", 0.7261, 0.0015, 0.3779], ["O", 0.5976, 0.7942, 0.4419], ["O", 0.822, 0.7941, 0.4571], ["Hf", 0.5927, 0.6382, 0.419], ["Ba", 0.5849, 0.1152, 0.6934], ["Hf", 0.7375, 0.0846, 0.9455], ["O", 0.3318, 0.8418, 0.9835], ["O", 0.6335, 0.1958, 0.3614], ["O", 0.6919, 0.8946, 0.6747], ["O", 0.5563, 0.9999, 0.5063], ["O", 0.3928, 0.104, 0.3378], ["Ba", 0.1075, 0.7636, 0.2366], ["Hf", 0.7671, 0.1452, 0.4577], ["Ba", 0.4157, 0.827, 0.176], ["Ba", 0.8967, 0.5943, 0.3793], ["Hf", 0.4878, 0.5899, 0.7036], ["O", 0.8584, 0.898, 0.8868], ["O", 0.2801, 0.4202, 0.6514], ["O", 0.0057, 0.9733, 0.7379], ["O", 0.8894, 0.2149, 0.3971], ["O", 0.5386, 0.432, 0.6792], ["O", 0.4575, 0.2536, 0.1508], ["O", 0.1942, 0.1578, 0.3134], ["O", 0.6885, 0.2226, 0.9945], ["O", 0.2472, 0.0058, 0.5127], ["Ba", 0.3776, 0.426, 0.0215], ["Ba", 0.4493, 0.13, 0.9851], ["Ba", 0.4055, 0.8441, 0.5398], ["Hf", 0.5471, 0.0579, 0.3541], ["O", 0.4049, 0.7281, 0.7274], ["O", 0.701, 0.5432, 0.4788], ["O", 0.128, 0.232, 0.6694], ["O", 0.0634, 0.0368, 0.0577], ["O", 0.832, 0.4504, 0.7612], ["O", 0.275, 0.5865, 0.1339], ["Ba", 0.7362, 0.8665, 0.2246], ["Ba", 0.5595, 0.8104, 0.8703], ["O", 0.2558, 0.0613, 0.9208], ["Ba", 0.0961, 0.4748, 0.0988], ["Hf", 0.1583, 0.3703, 0.7519], ["Hf", 0.212, 0.9443, 0.015], ["Hf", 0.4108, 0.3466, 0.7452], ["O", 0.2587, 0.9662, 0.167], ["O", 0.0867, 0.6759, 0.4302], ["O", 0.3435, 0.3574, 0.3506], ["O", 0.0838, 0.8491, 0.9493]]}, "structure_after_r2scan": {"lattice_angstrom": [[12.47, -0.181, -0.378], [-0.181, 12.129, 0.184], [-0.378, 0.184, 12.406]], "sites_fractional": [["Hf", 0.9312, 0.9271, 0.02], ["Ba", 0.289, 0.6746, 0.8638], ["O", 0.8949, 0.813, 0.6849], ["Ba", 0.578, 0.3738, 0.4794], ["O", 0.0257, 0.3235, 0.8358], ["O", 0.4202, 0.5034, 0.8197], ["O", 0.2615, 0.3013, 0.8417], ["Ba", 0.9942, 0.1272, 0.2431], ["O", 0.8211, 0.0326, 0.0718], ["Hf", 0.3284, 0.2472, 0.2472], ["O", 0.6026, 0.0126, 0.8989], ["O", 0.7126, 0.2288, 0.5656], ["Ba", 0.6561, 0.4122, 0.8687], ["Hf", 0.8387, 0.9664, 0.7203], ["O", 0.04, 0.4902, 0.6803], ["O", 0.9993, 0.5842, 0.2196], ["O", 0.1521, 0.5095, 0.8832], ["O", 0.2396, 0.3365, 0.1374], ["O", 0.6188, 0.6273, 0.7575], ["Hf", 0.6871, 0.8941, 0.5052], ["Ba", 0.852, 0.6133, 0.0791], ["O", 0.14, 0.7798, 0.7268], ["Ba", 0.8949, 0.2808, 0.675], ["O", 0.3849, 0.1929, 0.6688], ["Ba", 0.8004, 0.6246, 0.6671], ["O", 0.9487, 0.6568, 0.8534], ["Hf", 0.2347, 0.999, 0.346], ["O", 0.8267, 0.018, 0.5572], ["O", 0.0746, 0.9624, 0.3347], ["Hf", 0.5787, 0.6018, 0.16], ["Ba", 0.2517, 0.2385, 0.5075], ["Hf", 0.0131, 0.8031, 0.8025], ["Hf", 0.9819, 0.4888, 0.8542], ["Ba", 0.6623, 0.2921, 0.1693], ["O", 0.2912, 0.8379, 0.3542], ["O", 0.9617, 0.4619, 0.0099], ["O", 0.5523, 0.536, 0.3147], ["Ba", 0.1735, 0.6244, 0.5977], ["O", 0.7122, 0.657, 0.2642], ["O", 0.6001, 0.7428, 0.0755], ["O", 0.5095, 0.6005, 0.5171], ["Ba", 0.024, 0.8963, 0.5248], ["Ba", 0.1247, 0.2311, 0.9854], ["Ba", 0.3664, 0.5547, 0.3474], ["O", 0.7914, 0.1135, 0.7857], ["O", 0.4879, 0.278, 0.8773], ["O", 0.5447, 0.9937, 0.1981], ["Ba", 0.2002, 0.0702, 0.7298], ["O", 0.9087, 0.8173, 0.1312], ["O", 0.6299, 0.4843, 0.0743], ["O", 0.7131, 0.9969, 0.3724], ["O", 0.5705, 0.8045, 0.4111], ["O", 0.7652, 0.7568, 0.4795], ["Hf", 0.6403, 0.6462, 0.4156], ["Ba", 0.5781, 0.1134, 0.684], ["Hf", 0.7395, 0.0869, 0.9352], ["O", 0.2957, 0.8282, 0.002], ["O", 0.6267, 0.1963, 0.3533], ["O", 0.6841, 0.8997, 0.6717], ["O", 0.5527, 0.0036, 0.5013], ["O", 0.3868, 0.0964, 0.3357], ["Ba", 0.0918, 0.7727, 0.2578], ["Hf", 0.7633, 0.1437, 0.4481], ["Ba", 0.4085, 0.8273, 0.1782], ["Ba", 0.9087, 0.5699, 0.3938], ["Hf", 0.4868, 0.574, 0.6833], ["O", 0.8269, 0.9083, 0.8865], ["O", 0.2754, 0.4212, 0.644], ["O", 0.0017, 0.9794, 0.7561], ["O", 0.8742, 0.219, 0.3746], ["O", 0.5227, 0.4058, 0.6694], ["O", 0.4541, 0.25, 0.1519], ["O", 0.1924, 0.1654, 0.302], ["O", 0.6979, 0.2255, 0.9869], ["O", 0.2343, 0.0061, 0.5087], ["Ba", 0.394, 0.4147, 0.0114], ["Ba", 0.4554, 0.1053, 0.0002], ["Ba", 0.401, 0.8459, 0.5308], ["Hf", 0.5417, 0.0566, 0.3411], ["O", 0.3803, 0.6962, 0.6819], ["O", 0.7286, 0.5279, 0.4864], ["O", 0.108, 0.245, 0.6481], ["O", 0.0497, 0.0357, 0.0587], ["O", 0.8359, 0.4464, 0.784], ["O", 0.4149, 0.5982, 0.1457], ["Ba", 0.7206, 0.8718, 0.2064], ["Ba", 0.6269, 0.8024, 0.8712], ["O", 0.249, 0.0646, 0.9352], ["Ba", 0.1345, 0.515, 0.0993], ["Hf", 0.1499, 0.3743, 0.7375], ["Hf", 0.1923, 0.9452, 0.0233], ["Hf", 0.3971, 0.3331, 0.7515], ["O", 0.2464, 0.9671, 0.1729], ["O", 0.0526, 0.7072, 0.4491], ["O", 0.3622, 0.3501, 0.3619], ["O", 0.062, 0.848, 0.9572]]}, "run_times": ["r²SCAN and HSE06 on the channel's crystal in our DFT code (4 atoms): 11 s on 16 vCPUs (Intel Xeon).", "melt, quench and vibrations of the glass with PET-MAD, 6 runs (96 atoms): 1,616 to 1,726 s each on 4 vCPUs (AMD EPYC).", "r²SCAN relaxation of the glass in our DFT code, 6 runs (96 atoms): 256 to 1,363 s each on 16 vCPUs (AMD EPYC, Intel Xeon).", "levels of the glass in our DFT code, once with HSE06 and twice with dielectric-dependent PBE0, 6 runs (96 atoms): 517 to 951 s each on 16 vCPUs (AMD EPYC).", "melt and quench of the insulator on the channel with PET-MAD, 10 runs (273 atoms): 573 to 1,420 s each on 16 vCPUs (AMD EPYC, Intel Xeon).", "r²SCAN relaxation of the stack in our DFT code, 10 runs (363 atoms): 571 to 1,676 s each on 16 vCPUs (AMD EPYC, Intel Xeon)."]}